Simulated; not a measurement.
{"material": "amorphous B₀.₉Y₀.₁O₁.₅ on GaN", "family": "amorphous insulators on GaN and silicon carbide", "design": {"channel": "GaN", "host": "B", "guest": "Y", "share": 0.1, "nitrogen": 0}, "what": "one cell of amorphous B₀.₉Y₀.₁O₁.₅", "formula": "Y5B45O75", "method": "Quenched from the melt with the learned potential PET-MAD, which also gave the vibrations, and relaxed with its cell in r²SCAN (our DFT code). The gap with vibrations is from one snapshot, so its difference from the gap at rest is noisy. A gap is at Γ. It passes over one filled level for every 20 anions, and up to as many empty ones that are spread over fewer than ten atoms. The optical permittivity is from r²SCAN in VASP.", "check_against_measurements": {"summary": "Barriers for holes were compared with 18 photoemission values from three groups, mostly of simple oxides on GaN. A change of insulator within one group's values was 0.63 eV off, against 1.03 eV for predicting no change, but among the metal oxides alone it was hardly better than predicting no change. Barriers for electrons failed the same check (1.6 eV off, no better than no change), and oxynitrides, the interface's own dipole and the other properties are unchecked.", "properties": {"barrier for holes": {"bar": "missed, with an error in a change of 0.63 eV, where 0.5 was allowed and predicting no change gives 1.03", "least_change_taken_as_resolved": "0.65 eV"}}, "failed": {"barrier for electrons": "an error in a change of 1.63 eV, against a bar of 0.50 and 1.60 for predicting no change"}}, "known_limit": "Against 12 measured cases on GaN and SiC, ten of this method's conduction edges were within about 0.8 eV, as often high as low. MgO's was about 3 eV too low, and that of an oxide of Al and Ti 1.5 eV too high. So a change in the barrier for electrons between insulators was no better than predicting none.", "caveats": ["By our own rule, a cell is partly crystallised if its cations' strongest Bragg peak is over half a perfect crystal's. Glassy ones have 0.15 to 0.4 of it, and some lie between.", "The hybrid's gaps of these glasses can miss those of real films by about 2 eV either way. Silica's is 9.9 eV against a measured 8.9 (Afanas'ev and Stesmans, 2000), and MgO's barriers on GaN are 2.3 eV for holes and 0.1 for electrons, against a measured 1.2 and 2.8 (Supardan and colleagues, 2019)."], "quench_ps": 14.4, "partly_crystallised": false, "density_g_cm3": 2.234, "optical_permittivity_zz": 2.324, "gap_ev": {"r2scan": 5.771, "hse06": 6.879, "dielectric_dependent_pbe0": 9.441, "dielectric_dependent_pbe0_with_vibrations": 9.273}, "cations": {"B": {"anions_around": 3.067, "median_bond_angstrom": 1.372}, "Y": {"anions_around": 6.4, "median_bond_angstrom": 2.345}}, "largest_force_left_ev_angstrom": 0.057, "structure_from_learned_potential": {"lattice_angstrom": [[11.839, 0.0, 0.0], [0.0, 11.839, 0.0], [0.0, 0.0, 11.839]], "sites_fractional": [["Y", 0.1999, 0.8358, 0.2882], ["O", 0.0391, 0.3025, 0.5568], ["O", 0.1865, 0.5196, 0.1434], ["O", 0.1042, 0.6555, 0.2767], ["O", 0.468, 0.2782, 0.2409], ["O", 0.1832, 0.4787, 0.3378], ["O", 0.6206, 0.7911, 0.0389], ["B", 0.5973, 0.8317, 0.4622], ["O", 0.3328, 0.9684, 0.2486], ["O", 0.5254, 0.3075, 0.0482], ["O", 0.4964, 0.9297, 0.8783], ["O", 0.0521, 0.8818, 0.4325], ["O", 0.401, 0.696, 0.5731], ["O", 0.48, 0.8724, 0.1571], ["B", 0.81, 0.8425, 0.7616], ["O", 0.968, 0.9201, 0.1405], ["B", 0.0521, 0.0728, 0.2991], ["B", 0.446, 0.9584, 0.2248], ["Y", 0.4992, 0.324, 0.875], ["B", 0.108, 0.5644, 0.3511], ["O", 0.9086, 0.6261, 0.9341], ["B", 0.6516, 0.9261, 0.6426], ["B", 0.836, 0.456, 0.5798], ["B", 0.2736, 0.0715, 0.2972], ["B", 0.4419, 0.319, 0.5413], ["Y", 0.526, 0.7412, 0.8886], ["B", 0.1408, 0.6286, 0.1513], ["O", 0.0934, 0.9604, 0.7165], ["O", 0.9042, 0.1365, 0.8415], ["B", 0.9655, 0.0777, 0.9214], ["B", 0.345, 0.6942, 0.6763], ["B", 0.842, 0.7387, 0.2621], ["O", 0.5737, 0.668, 0.735], ["O", 0.4092, 0.081, 0.575], ["B", 0.2627, 0.4138, 0.8718], ["Y", 0.6121, 0.2444, 0.3764], ["B", 0.7486, 0.3684, 0.1898], ["O", 0.7189, 0.9035, 0.7322], ["O", 0.3323, 0.7527, 0.9488], ["O", 0.9817, 0.1039, 0.2143], ["B", 0.4879, 0.0336, 0.8618], ["O", 0.2975, 0.59, 0.7039], ["B", 0.6974, 0.6724, 0.3848], ["O", 0.9782, 0.3551, 0.1822], ["B", 0.5398, 0.3193, 0.1558], ["O", 0.3234, 0.4369, 0.9666], ["B", 0.9111, 0.8323, 0.0888], ["O", 0.4893, 0.5294, 0.9117], ["O", 0.1782, 0.6837, 0.8371], ["O", 0.7971, 0.7502, 0.8294], ["B", 0.4017, 0.5266, 0.9813], ["B", 0.9235, 0.3256, 0.2787], ["O", 0.0151, 0.0789, 0.4092], ["B", 0.9601, 0.608, 0.506], ["B", 0.3605, 0.1341, 0.4848], ["O", 0.9549, 0.7228, 0.5052], ["O", 0.3354, 0.7822, 0.7488], ["O", 0.9571, 0.9875, 0.5747], ["O", 0.854, 0.3009, 0.7355], ["B", 0.749, 0.3527, 0.7335], ["O", 0.2988, 0.7814, 0.4219], ["O", 0.8539, 0.7521, 0.1497], ["B", 0.9608, 0.3247, 0.4786], ["B", 0.3125, 0.6961, 0.048], ["O", 0.8577, 0.3709, 0.5054], ["O", 0.2935, 0.1728, 0.2375], ["O", 0.7456, 0.4436, 0.6532], ["O", 0.0446, 0.2387, 0.7476], ["B", 0.5259, 0.0757, 0.5807], ["B", 0.2167, 0.589, 0.7889], ["O", 0.8072, 0.3323, 0.2845], ["O", 0.8994, 0.8131, 0.3319], ["O", 0.7823, 0.6506, 0.3059], ["O", 0.0637, 0.0204, 0.9062], ["O", 0.2108, 0.2726, 0.6385], ["B", 0.9209, 0.4078, 0.0963], ["O", 0.6651, 0.9543, 0.1537], ["O", 0.527, 0.3852, 0.51], ["B", 0.9312, 0.2258, 0.7749], ["O", 0.5678, 0.0012, 0.6591], ["B", 0.0119, 0.9865, 0.4747], ["O", 0.2901, 0.0772, 0.4167], ["O", 0.1834, 0.4821, 0.8248], ["B", 0.1203, 0.9515, 0.8307], ["O", 0.2982, 0.3156, 0.8177], ["O", 0.9212, 0.0842, 0.0278], ["O", 0.4831, 0.8464, 0.4675], ["B", 0.9831, 0.5829, 0.0109], ["O", 0.2967, 0.3705, 0.2129], ["B", 0.9884, 0.9402, 0.6763], ["O", 0.1552, 0.0272, 0.2745], ["O", 0.6935, 0.1251, 0.2647], ["B", 0.2561, 0.78, 0.8476], ["O", 0.2297, 0.7217, 0.129], ["O", 0.0491, 0.6495, 0.076], ["B", 0.3, 0.301, 0.7009], ["O", 0.9184, 0.8729, 0.7365], ["O", 0.6702, 0.5994, 0.4652], ["O", 0.671, 0.8721, 0.5412], ["O", 0.3914, 0.2464, 0.4635], ["O", 0.6432, 0.7753, 0.3718], ["O", 0.201, 0.8839, 0.8697], ["O", 0.5948, 0.138, 0.5162], ["O", 0.9804, 0.4665, 0.02], ["B", 0.0949, 0.2721, 0.6507], ["B", 0.8731, 0.7325, 0.9145], ["O", 0.0333, 0.5501, 0.439], ["B", 0.2222, 0.4551, 0.2299], ["B", 0.965, 0.8011, 0.4233], ["O", 0.4769, 0.1396, 0.8546], ["B", 0.632, 0.0388, 0.2274], ["O", 0.381, 0.6041, 0.0667], ["O", 0.9091, 0.8253, 0.9749], ["O", 0.8938, 0.5546, 0.5831], ["B", 0.3915, 0.7771, 0.4857], ["O", 0.5187, 0.0369, 0.267], ["O", 0.8033, 0.4043, 0.0959], ["Y", 0.5788, 0.5525, 0.6101], ["B", 0.3482, 0.2711, 0.2345], ["B", 0.5923, 0.8688, 0.1135], ["O", 0.6349, 0.3671, 0.2088], ["O", 0.4046, 0.3225, 0.6552], ["B", 0.9578, 0.0348, 0.1245], ["O", 0.6572, 0.3336, 0.7921], ["O", 0.9863, 0.3, 0.3698]]}, "structure_after_r2scan": {"lattice_angstrom": [[11.753, 0.287, 0.484], [0.287, 12.047, -0.612], [0.484, -0.612, 11.246]], "sites_fractional": [["Y", 0.2087, 0.8499, 0.2698], ["O", 0.0751, 0.2811, 0.5512], ["O", 0.2051, 0.5114, 0.1043], ["O", 0.1183, 0.6458, 0.2696], ["O", 0.4688, 0.2689, 0.2269], ["O", 0.2084, 0.4714, 0.3052], ["O", 0.6181, 0.7754, 0.0094], ["B", 0.592, 0.792, 0.4678], ["O", 0.3355, 0.9854, 0.2408], ["O", 0.5561, 0.3349, 0.0459], ["O", 0.4913, 0.9745, 0.9293], ["O", 0.0528, 0.8923, 0.4194], ["O", 0.3593, 0.7055, 0.5533], ["O", 0.4853, 0.8608, 0.1646], ["B", 0.7804, 0.8398, 0.7723], ["O", 0.9133, 0.9276, 0.171], ["B", 0.0402, 0.0832, 0.2966], ["B", 0.4495, 0.9608, 0.2257], ["Y", 0.5174, 0.327, 0.8662], ["B", 0.1336, 0.5609, 0.3407], ["O", 0.9236, 0.6288, 0.9201], ["B", 0.6277, 0.8998, 0.6507], ["B", 0.8759, 0.4869, 0.6062], ["B", 0.2642, 0.0866, 0.2991], ["B", 0.4369, 0.3042, 0.5698], ["Y", 0.5071, 0.7904, 0.8679], ["B", 0.1511, 0.62, 0.1359], ["O", 0.0529, 0.9371, 0.7198], ["O", 0.88, 0.1642, 0.8719], ["B", 0.927, 0.0889, 0.9412], ["B", 0.3903, 0.702, 0.6732], ["B", 0.8492, 0.7178, 0.2828], ["O", 0.5135, 0.681, 0.6852], ["O", 0.397, 0.0617, 0.5738], ["B", 0.2479, 0.4469, 0.8612], ["Y", 0.5887, 0.2072, 0.3785], ["B", 0.761, 0.3507, 0.2095], ["O", 0.6662, 0.8579, 0.7531], ["O", 0.3153, 0.822, 0.9675], ["O", 0.9733, 0.1093, 0.209], ["B", 0.4671, 0.0649, 0.8904], ["O", 0.3295, 0.607, 0.7224], ["B", 0.717, 0.6212, 0.4043], ["O", 0.9901, 0.3753, 0.1833], ["B", 0.5554, 0.3168, 0.1578], ["O", 0.3538, 0.454, 0.9053], ["B", 0.8739, 0.833, 0.1119], ["O", 0.5289, 0.5155, 0.8451], ["O", 0.184, 0.7312, 0.8329], ["O", 0.8134, 0.7435, 0.8137], ["B", 0.4259, 0.5439, 0.9023], ["B", 0.9435, 0.3293, 0.2807], ["O", 0.9912, 0.0829, 0.4124], ["B", 0.997, 0.6245, 0.5223], ["B", 0.3465, 0.1276, 0.4991], ["O", 0.0012, 0.7375, 0.5204], ["O", 0.3567, 0.8071, 0.7527], ["O", 0.9312, 0.9902, 0.577], ["O", 0.8734, 0.3115, 0.7484], ["B", 0.7734, 0.3668, 0.7333], ["O", 0.3095, 0.7926, 0.3865], ["O", 0.8382, 0.7428, 0.1697], ["B", 0.9998, 0.3257, 0.4824], ["B", 0.3099, 0.725, 0.0157], ["O", 0.9115, 0.3972, 0.5282], ["O", 0.2879, 0.1862, 0.2469], ["O", 0.7857, 0.4733, 0.6909], ["O", 0.0332, 0.1857, 0.7273], ["B", 0.5133, 0.054, 0.5847], ["B", 0.2308, 0.6282, 0.794], ["O", 0.8268, 0.3202, 0.2972], ["O", 0.9012, 0.7936, 0.3568], ["O", 0.8147, 0.6204, 0.3241], ["O", 0.0315, 0.0352, 0.916], ["O", 0.2213, 0.2127, 0.6518], ["B", 0.9215, 0.417, 0.103], ["O", 0.6761, 0.9186, 0.1523], ["O", 0.5245, 0.365, 0.539], ["B", 0.9268, 0.2193, 0.7822], ["O", 0.5486, 0.9847, 0.669], ["B", 0.9945, 0.9923, 0.4719], ["O", 0.2684, 0.0905, 0.4263], ["O", 0.1824, 0.536, 0.8403], ["B", 0.0958, 0.966, 0.8286], ["O", 0.2188, 0.3404, 0.8233], ["O", 0.8654, 0.0739, 0.0453], ["O", 0.4834, 0.8339, 0.4682], ["B", 0.9854, 0.5847, 0.0041], ["O", 0.308, 0.35, 0.1494], ["B", 0.9475, 0.9463, 0.6825], ["O", 0.1507, 0.0446, 0.2673], ["O", 0.7121, 0.093, 0.2666], ["B", 0.258, 0.8245, 0.8379], ["O", 0.2372, 0.7107, 0.1136], ["O", 0.0561, 0.6451, 0.0703], ["B", 0.276, 0.2848, 0.7236], ["O", 0.8509, 0.9211, 0.7467], ["O", 0.7021, 0.5486, 0.4843], ["O", 0.6666, 0.843, 0.5431], ["O", 0.396, 0.2314, 0.4814], ["O", 0.6336, 0.7034, 0.39], ["O", 0.2006, 0.9304, 0.8495], ["O", 0.5888, 0.1117, 0.5256], ["O", 0.9659, 0.4744, 0.0166], ["B", 0.1037, 0.2279, 0.6439], ["B", 0.8745, 0.7303, 0.9106], ["O", 0.0698, 0.5539, 0.4474], ["B", 0.2398, 0.444, 0.1848], ["B", 0.9827, 0.8008, 0.4324], ["O", 0.4462, 0.1614, 0.8611], ["B", 0.6462, 0.0142, 0.227], ["O", 0.3967, 0.6454, 0.9653], ["O", 0.8814, 0.8228, 0.9905], ["O", 0.9216, 0.588, 0.6059], ["B", 0.3825, 0.7762, 0.4704], ["O", 0.5262, 0.0363, 0.2658], ["O", 0.8059, 0.3968, 0.1126], ["Y", 0.5965, 0.516, 0.6414], ["B", 0.3506, 0.2664, 0.2098], ["B", 0.5966, 0.8463, 0.1061], ["O", 0.6468, 0.3321, 0.2309], ["O", 0.388, 0.3113, 0.689], ["B", 0.9132, 0.0355, 0.1416], ["O", 0.6673, 0.3342, 0.7462], ["O", 0.0149, 0.2976, 0.3618]]}, "run_times": ["r²SCAN and HSE06 on the channel's crystal in our DFT code (4 atoms): 11 s on 16 vCPUs (Intel Xeon).", "melt, quench and vibrations of the glass with PET-MAD, 6 runs (125 atoms): 1,963 to 2,619 s each on 4 vCPUs (AMD EPYC).", "r²SCAN relaxation of the glass in our DFT code, 6 runs (125 atoms): 328 to 1,206 s each on 16 vCPUs (Intel Xeon).", "levels of the glass in our DFT code, once with HSE06 and twice with dielectric-dependent PBE0, 6 runs (125 atoms): 418 to 707 s each on 16 vCPUs (Intel Xeon).", "melt and quench of the insulator on the channel with PET-MAD, 10 runs (307 atoms): 665 to 2,679 s each on 16 vCPUs (AMD EPYC, Intel Xeon).", "r²SCAN relaxation of the stack in our DFT code, 10 runs (397 atoms): 357 to 1,214 s each on 16 vCPUs (Intel Xeon)."]}